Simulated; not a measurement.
{"formula": "Rb2VO(P2O7)", "space_group": "Pnma", "property": "magnetic ground state among collinear orders", "method": {"name": "r²SCAN+U (U = 1 eV on V)", "program": "dft", "known_error": "On oxides and halides with a U in our tests, it told rightly whether a magnet has a net moment or is an antiferromagnet in 158 of 184, missed measured ordered moments by 0.3 μB on average, and gave an order to 10 of 11 that really have none. Its competing phases and elements may have used any of our builds. Put on one zero, their energies agreed within 0.13 meV per atom in nine of ten, but about one magnetic run in fifty ended in another state."}, "notes": ["The moments are spins alone, and a site's is that within a sphere whose radius is about 0.4 of its atom's shortest bond.", "A label such as O2 counts that element's sites, in the structure's order.", "A U can give moments to a compound with one d electron that really has none, as it does the metal SrVO₃, and VO₂, whose ions really pair."], "caution": "Some of these results are doubtful; see the notes after them.", "structure": {"cell": {"a": 12.465, "b": 7.206, "c": 9.547}, "sites": [["Rb", "4c", 0.1001, 0.25, 0.1322], ["Rb", "4c", 0.3958, 0.25, 0.9173], ["V", "4c", 0.2886, 0.25, 0.475], ["P", "8d", 0.1528, 0.0453, 0.7239], ["O", "4c", 0.1583, 0.25, 0.7947], ["O", "4c", 0.4087, 0.25, 0.5322], ["O", "8d", 0.0396, 0.5159, 0.7088], ["O", "8d", 0.2241, 0.5663, 0.8231], ["O", "8d", 0.2111, 0.0604, 0.5821]], "relaxed_in": "r²SCAN+U (U = 1 eV on V)", "starting_structure": "a calculated one from the Materials Project"}, "values": {"magnetic_order": "ferromagnetic", "kind_of_order_is_decided_in_this_method": false, "net_moment_μB_per_formula_unit": 1.0, "magnetisation_T": 0.054, "site_moments_μB": {"V": 0.71, "O2": -0.11}, "list_of_orders": [{"order": "parallel spins", "energy_meV_per_magnetic_atom": 0}, {"order": "spins opposed in none of the V–V pairs at 6.06 Å, all at 6.40 Å and none at 7.21 Å", "energy_meV_per_magnetic_atom": 0.0}, {"order": "spins opposed in half of the V–V pairs at 6.06 Å, half at 6.40 Å and all at 7.21 Å", "energy_meV_per_magnetic_atom": 0.1}, {"order": "spins opposed in half of the V–V pairs at 6.06 Å, none at 6.40 Å and none at 7.21 Å", "energy_meV_per_magnetic_atom": 0.1}, {"order": "spins opposed in all of the V–V pairs at 6.06 Å, none at 6.40 Å and none at 7.21 Å", "energy_meV_per_magnetic_atom": 0.2}]}, "ground_state": {"method": "r²SCAN+U", "program": "dft", "energy_above_hull_meV_per_atom": 7}, "notes_on_the_results": {"notes": ["By their coarse meshes of k-points, the list's energies can be several meV off.", "The lowest orders that were compared lie within 1 meV per magnetic atom of each other, so in this method the crystal would order only below about 10 K, if at all, unless other pairs of spins couple more strongly.", "The crystal lies 7 meV per atom above another structure of this formula, a measured one (COD 1530290) in space group P2_12_12_1.", "The magnetic order is undecided, since the lowest states are too close to rank with confidence. One of them has opposed spins and no net moment, and the values are for another.", "This is the lowest state found from nine collinear starts. The list's distances and energies, per V, are from rougher runs with fewer k-points, on the structure relaxed from parallel spins. With the full k-points, and relaxed only where that promised a gain, the best other state lies within 0.1 meV per V of it. In the rougher runs, an opposed order at +0.2 meV per V has a gap in r²SCAN+U that is 0.17 eV wider than parallel spins'. The list leaves out further states, from +0.1 up.", "The electrons with a U may settle in several states, and this is the lowest that a search found in this cell."]}}